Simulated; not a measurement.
{"subject": "Si₃Ge with As on 1.56% of the Ge sites (1.9×10²⁰ cm⁻³)", "series": ["Dopants on 1.56% of the Ge sites of Si₃Ge (1.9×10²⁰ cm⁻³)", "As on Ge in Si₃Ge"], "host": {"name": "Si₃Ge", "space_group": "P-4m2", "conventional_vectors_ang": {"a": [0.0, -3.886, 0.0], "b": [3.886, 0.0, 0.0], "c": [0.0, 0.0, 5.493]}, "about": "Its lattice was relaxed beforehand in our DFT code, with r²SCAN. It's an ordered model of an alloy whose real crystals are usually disordered.", "conduction_edge_at": "M", "valence_edge_at": "Γ"}, "cell": {"about": "One neutral dopant in a periodic cell with the undoped lattice, so the dopants form an ordered array, all of them substitutional, with no pairs, clusters or compensating defects. It doesn't show whether so much can be dissolved, or how much of it would be active in a real sample. In particular, one neutral dopant can't form a negative DX centre by taking another's electron.", "formula": "Ge63Si192As", "nearest_dopants_apart_ang": 19.0, "vectors_ang": [[0.0, 15.542, 10.985], [15.542, 0.0, -10.985], [0.0, 15.542, -10.985]]}, "structure": {"method": "r²SCAN in VASP 6.6.1 (our patched build), on a k-mesh of 3×3×3, through Γ, with our own optimiser. PBEsol first relaxed 6 starts with no symmetry in a cell of 64 atoms: the dopant on its site, with its neighbours moved out or in, with a bond broken in either of two ways, and shaken. r²SCAN then relaxed the lowest few there, each with the symmetry that it nearly had, and the best once more with no symmetry and a bond stretched. The lowest, and up to three others that might be lower at this concentration, were then relaxed in this cell. A form with less symmetry is taken only if it's lower by about 0.03 eV. In r²SCAN, a dopant whose valence differs from the replaced atom's began with a moment, and unless one is given lost it, or was lower without it. A hybrid's own relaxation, which wasn't run, might trap a carrier that this leaves free.", "site": "Ge site, beside 4 Si", "point_group": "-42m", "keeps_the_site's_symmetry": true, "dopant's_move_ang": 0.0, "bonds_ang": ["Si 2.430", "Si 2.430", "Si 2.430", "Si 2.430"], "the_replaced_atom's_bonds_ang": ["Si 2.396", "Si 2.396", "Si 2.396", "Si 2.396"], "atoms_near_the_dopant_ang": ["As 0.000 0.000 0.000", "Si 0.000 1.969 1.423", "Si -1.969 0.000 -1.423", "Si 1.969 0.000 -1.423", "Si 0.000 -1.969 1.423", "Si 1.957 1.933 2.749", "Ge 0.000 3.889 -0.017", "Ge 3.889 0.000 0.017", "Si -1.933 -1.957 -2.749", "Si 1.933 -1.957 -2.749", "Si -1.933 1.957 -2.749", "Si 1.933 1.957 -2.749", "Si -1.957 -1.933 2.749", "Ge 0.000 -3.889 -0.017", "Si 1.957 -1.933 2.749", "Ge -3.889 0.000 0.017", "Si -1.957 1.933 2.749"]}, "lattice_strain": {"no_result": "It's left out, as this cell's k-mesh is too coarse. "}, "bands": {"method": "Each method is a self-consistent run in VASP 6.6.1 (our patched build) on the structure above, with a Gaussian smearing of 0.08 eV and no spin–orbit coupling. Our own script unfolds its orbitals by projecting them on the host's Bloch states. A doped cell's band edge is where most of the weight of the host's edge state has gone, so the dopant's own states may lie in the gap beyond it. Where the dopant splits degenerate states, an edge or valley is the mean of those that fold onto one k-point of the cell. Changes are from the same cell with no dopant, and an edge's own shift is against the mean potential at the cores of the host's atoms beyond the dopant's neighbours. A share on an atom is that of the weight within all the atoms' spheres. Carriers count as free where over half of their orbital (or 35%, if that gives a whole number of them) lies on the host's few states nearest the edge, or nearly all on its nearest dozen, and the edge itself holds some. Two filled orbitals that share one such state evenly count as one. The plane waves reach 330 eV, with the PAW files As_GW, Ge_GW and Si_GW. The undoped host's Fermi surface for that many carriers comes from fine k-meshes of its primitive cell, in the same method, at 0 K, and gives the rigid bands' values. The unfolded band's shift and slope at 4 pairs of k-points then give the values with the dopant, and those with the same carriers in a uniform background in its place. Those points lie away from the array's Bragg planes, on HSE06's surface for the nearest of 0.5, 1, 2 or 3 carriers in the cell. An ordered array also slows an orbital just by mixing in the host's states that it folds nearby, as a random alloy wouldn't. So the slope is divided by that which the same mixture of up to 14 of the nearest would have in the rigid bands. The Fermi level and the edges keep the array's repulsion between those states, except among nearly level ones, whose mean is taken. The optical mass is ne²/ε₀ωp², with ωp unscreened, so a measured plasma edge lies lower by about √ε∞. It has no enhancement by phonons. None of these functionals has the carriers' dynamical screening, which narrows a real doped crystal's gap, and only the hybrid has part of their exchange. The array folds host states near the conduction edge onto each other, and the dopant's self-consistent potential mixes them. The scattering potential is the root-mean-square matrix element between those that first become nearly level, about 0.20 eV from the edge and 0.40 Å⁻¹ apart, times the cell's volume. Where a second band is nearly level at the same wavevector, the mean includes the element with it too, which may be zero by symmetry. In the Born approximation the rate of scattering between them goes as its square. It isn't a mobility, and says nothing of scattering between other states. It's left out where the dopant mixes them strongly with further levels.", "known_error": "The masses missed our check against measured plasma energies: for 10 pairs of host and dopant, HSE06's median error was 32%, and the meta-GGAs' 19 to 34%. In HSE06, Mo in In₂O₃ got no mass, and counts as a miss. P in Ge was within 1%, Sn in In₂O₃ about 10% too light, C in GaAs 45% too heavy, and Nb in SrTiO₃ 65% too light. Two labs' masses for Al in ZnO themselves differ by a factor of 1.8. The rise of the absorption edge, or of the Fermi level over the valence edge, missed our check: for 10 donors in oxides and GaN, HSE06's was always above the measured one, by a median of 0.24 eV, or 82%, and the meta-GGAs' by 0.23 to 0.29 eV. It had the right order in 39 of the 41 pairs of one lab's samples that differ by over 0.05 eV. The gap's narrowing by carriers missed our check: for Si in β-Ga₂O₃ and Zn in GaAs, HSE06 gave only about 12% of that inferred from measurements, and the meta-GGAs about 5%. In our tests on F in ZnO and Al in Si, a cutoff of 620 eV with finer grids moved the meta-GGAs' change of gap, Fermi level and mass by at most 1%. For Al in 54 atoms of Si, a finer k-mesh moved HSE06's by 3%, 1% and under 1%. The array's shape matters. For 147 dopants in two shapes of cell, scaled to one concentration, r²SCAN's change of gap differed by a median of 0.012 eV (28% of it), and for one in ten by over 0.04 eV, or more than its own size. Between two shapes of cell, for 120 donors and acceptors in r²SCAN, the dopant's effect on the Fermi level differed by a median of 0.006 eV (2% of its depth), and for one in ten by over 0.04 eV (9%). Its effect on the mass differed by under 4% of the mass for nine in ten. ", "r²SCAN, a meta-GGA": {"k_mesh": "3×3×3, through Γ", "spin": "It was run without spin.", "outcome": "Each dopant gives 1 free electron to the host's conduction band, or 1.9×10²⁰ cm⁻³.", "undoped_gap_eV": 0.553, "gap_change_eV": -0.031, "conduction_edge": {"shift_eV": -0.042, "weight_kept_percent": 97, "on_the_dopant_percent": 2.1}, "valence_edge": {"shift_eV": -0.011, "weight_kept_percent": 99, "on_the_dopant_percent": 0.3}, "next_valleys": [{"band": "conduction", "at": "0.33 of the way from Γ to Z", "from_the_edge_when_undoped_eV": 0.189, "change_eV": 0.018}], "free_electrons": {"with_the_dopant": {"fermi_level_above_the_conduction_edge_eV": 0.231, "fermi_level_above_the_valence_edge_eV": 0.752, "optical_mass_in_electron_masses": 0.454, "unscreened_plasma_energy_eV": 0.756}, "undoped_in_a_uniform_background": {"gap_change_eV": 0.001, "fermi_level_above_the_conduction_edge_eV": 0.225, "optical_mass_in_electron_masses": 0.449, "unscreened_plasma_energy_eV": 0.76}, "undoped_with_rigid_bands": {"fermi_level_above_the_conduction_edge_eV": 0.226, "optical_mass_in_electron_masses": 0.449, "optical_mass_by_axis": {"across c": 0.579, "along c": 0.31}, "unscreened_plasma_energy_eV": 0.76, "states_at_the_fermi_level_per_eV_cm3": 2.1e+21}, "rigid_bands'_change_with_spin_orbit_coupling": {"fermi_level's_depth_eV": 0.0, "optical_mass_percent": 0}}, "band_at_the_fermi_surface": {"slope_over_the_undoped_band's": 0.99, "at_each_pair_of_k_points": [0.98, 1.01, 0.99, 0.98], "with_only_the_seven_nearest_put_down_to_the_array": 0.98, "with_the_array's_own_slowing": 0.94, "weight_kept_percent": 93, "on_the_dopant_percent": 2.3, "mostly_in_its_shell": "s", "on_the_replaced_atom_when_undoped_percent": 0.6}, "scattering_potential_for_electrons_eV_ang3": 60.0}, "TASK, a meta-GGA made for band gaps": {"k_mesh": "3×3×3, through Γ", "spin": "It was run without spin.", "outcome": "Each dopant gives 1 free electron to the host's conduction band, or 1.9×10²⁰ cm⁻³.", "undoped_gap_eV": 0.757, "gap_change_eV": -0.042, "conduction_edge": {"shift_eV": -0.055, "weight_kept_percent": 97, "on_the_dopant_percent": 2.0}, "valence_edge": {"shift_eV": -0.012, "weight_kept_percent": 99, "on_the_dopant_percent": 0.3}, "next_valleys": [{"band": "conduction", "at": "0.33 of the way from Γ to Z", "from_the_edge_when_undoped_eV": 0.254, "change_eV": 0.022}], "free_electrons": {"with_the_dopant": {"fermi_level_above_the_conduction_edge_eV": 0.271, "fermi_level_above_the_valence_edge_eV": 0.986, "optical_mass_in_electron_masses": 0.448, "unscreened_plasma_energy_eV": 0.762}, "undoped_in_a_uniform_background": {"gap_change_eV": -0.008, "fermi_level_above_the_conduction_edge_eV": 0.269, "optical_mass_in_electron_masses": 0.444, "unscreened_plasma_energy_eV": 0.765}, "undoped_with_rigid_bands": {"fermi_level_above_the_conduction_edge_eV": 0.267, "optical_mass_in_electron_masses": 0.446, "optical_mass_by_axis": {"across c": 0.611, "along c": 0.289}, "unscreened_plasma_energy_eV": 0.763, "states_at_the_fermi_level_per_eV_cm3": 1.8e+21}}, "band_at_the_fermi_surface": {"slope_over_the_undoped_band's": 1.0, "at_each_pair_of_k_points": [0.98, 1.01, 0.99, 0.99], "with_only_the_seven_nearest_put_down_to_the_array": 0.98, "with_the_array's_own_slowing": 0.92, "weight_kept_percent": 89, "on_the_dopant_percent": 2.7, "mostly_in_its_shell": "s", "on_the_replaced_atom_when_undoped_percent": 0.6}, "scattering_potential_for_electrons_eV_ang3": 75.0}, "LAK, a meta-GGA made for gaps and bonding": {"k_mesh": "3×3×3, through Γ", "spin": "It was run without spin.", "outcome": "Each dopant gives 1 free electron to the host's conduction band, or 1.9×10²⁰ cm⁻³.", "undoped_gap_eV": 0.929, "gap_change_eV": -0.035, "conduction_edge": {"shift_eV": -0.046, "weight_kept_percent": 96, "on_the_dopant_percent": 2.6}, "valence_edge": {"shift_eV": -0.011, "weight_kept_percent": 99, "on_the_dopant_percent": 0.2}, "next_valleys": [{"band": "conduction", "at": "0.33 of the way from Γ to Z", "from_the_edge_when_undoped_eV": 0.156, "change_eV": 0.019}], "free_electrons": {"with_the_dopant": {"fermi_level_above_the_conduction_edge_eV": 0.205, "fermi_level_above_the_valence_edge_eV": 1.099, "optical_mass_in_electron_masses": 0.451, "unscreened_plasma_energy_eV": 0.759}, "undoped_in_a_uniform_background": {"gap_change_eV": 0.002, "fermi_level_above_the_conduction_edge_eV": 0.2, "optical_mass_in_electron_masses": 0.442, "unscreened_plasma_energy_eV": 0.766}, "undoped_with_rigid_bands": {"fermi_level_above_the_conduction_edge_eV": 0.202, "optical_mass_in_electron_masses": 0.442, "optical_mass_by_axis": {"across c": 0.555, "along c": 0.314}, "unscreened_plasma_energy_eV": 0.767, "states_at_the_fermi_level_per_eV_cm3": 2.4e+21}}, "band_at_the_fermi_surface": {"slope_over_the_undoped_band's": 0.98, "at_each_pair_of_k_points": [0.98, 1.0, 0.98, 0.97], "with_only_the_seven_nearest_put_down_to_the_array": 0.97, "with_the_array's_own_slowing": 0.91, "weight_kept_percent": 91, "on_the_dopant_percent": 3.0, "mostly_in_its_shell": "s", "on_the_replaced_atom_when_undoped_percent": 0.6}, "scattering_potential_for_electrons_eV_ang3": 65.0}, "no_result": {"HSE06": "It wasn't run in this cell."}, "agreement": "The methods agree on the number of free carriers. At the undoped lattice the gap narrows in r²SCAN, TASK and LAK. Against the rigid bands', the optical mass changes by no more than 8% in r²SCAN, TASK and LAK."}, "run_times": ["PBEsol relaxation of a doped cell in VASP, 6 runs (64 atoms): 166 to 451 s each on 8 vCPUs (AMD EPYC, Intel Xeon).", "r²SCAN relaxation of a doped cell in VASP (64 atoms): 679 s on 16 vCPUs (AMD EPYC).", "r²SCAN relaxation of a doped cell in VASP, 2 runs (64 to 256 atoms): 820 to 4,544 s each on 32 vCPUs (AMD EPYC).", "r²SCAN bands of the doped cell in VASP (256 atoms): 7,013 s on 32 vCPUs (AMD EPYC).", "r²SCAN bands of the undoped cell in VASP (256 atoms): 5,039 s on 32 vCPUs (AMD EPYC).", "r²SCAN bands of the undoped cell with carriers in a uniform background in VASP (256 atoms): 7,293 s on 32 vCPUs (AMD EPYC).", "TASK bands of the doped cell in VASP (256 atoms): 3,740 s on 32 vCPUs (AMD EPYC).", "TASK bands of the undoped cell in VASP (256 atoms): 4,711 s on 32 vCPUs (AMD EPYC).", "TASK bands of the undoped cell with carriers in a uniform background in VASP (256 atoms): 4,710 s on 32 vCPUs (AMD EPYC).", "LAK bands of the doped cell in VASP (256 atoms): 5,946 s on 32 vCPUs (Intel Xeon).", "LAK bands of the undoped cell in VASP (256 atoms): 6,375 s on 32 vCPUs (AMD EPYC).", "LAK bands of the undoped cell with carriers in a uniform background in VASP (256 atoms): 5,990 s on 32 vCPUs (AMD EPYC).", "r²SCAN stress of the doped cell in VASP (256 atoms): 5,272 s on 32 vCPUs (AMD EPYC).", "r²SCAN stress of the undoped cell in VASP (256 atoms): 7,650 s on 32 vCPUs (AMD EPYC)."]}